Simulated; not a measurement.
{"formula": "Mg3IrPd2", "space_group": "P4/mmm", "property": "relaxed structure and formation energy", "method": {"name": "r²SCAN", "program": "our DFT code", "known_error": "On alloys and other crystals with few anions or none in our tests, it missed measured formation enthalpies by 0.05 eV per atom and volumes by 1.5% on average. Its competing phases and elements may have used any of our builds. Put on one zero, their energies agreed within 0.13 meV per atom in nine of ten, but about one magnetic run in fifty ended in another state."}, "notes": ["The values with spin–orbit coupling rest on a further run, with no atom moved. All the others leave it out. In our tests on six compounds, our DFT code and VASP differed by 0.01 eV per atom on average in the coupling's effect on the formation energy.", "The hull is built from a list of measured and predicted phases of these elements, in the same method. Most of those were relaxed by a learned potential and then loosely by DFT, which in a few left the potential's cell as it was.", "In our tests the cohesive energies of 22 transition metals missed by 0.4 eV per atom on average, and a compound carries its elements' errors in proportion.", "The states at the Fermi level are averaged over about 0.1 eV.", "A label such as Mg1 counts that element's sites, in the structure's order.", "The formation energy is relative to hcp Mg, fcc Ir and fcc Pd (ferromagnetic in r²SCAN, unlike the real metal; the moments lower that metal by about 10 meV per Pd atom)."], "structure": {"cell": {"a": 3.149, "c": 9.266}, "sites": [["Mg", "1a", 0, 0, 0], ["Mg", "2g", 0, 0, 0.3408], ["Ir", "1d", 0.5, 0.5, 0.5], ["Pd", "2h", 0.5, 0.5, 0.1669]], "relaxed_in": "r²SCAN", "before_relaxation": {"source": "a calculated one from the Alexandria database", "space_group": "P4/mmm", "cell": {"a": 3.038, "c": 10.318}, "sites": [["Mg", "1a", 0, 0, 0], ["Mg", "2g", 0, 0, 0.3408], ["Ir", "1d", 0.5, 0.5, 0.5], ["Pd", "2h", 0.5, 0.5, 0.1673]]}}, "values": {"formation_energy_eV_per_atom": -0.609, "energy_above_hull_meV_per_atom": 9, "cohesive_energy_eV_per_atom": 4.02, "band_gap_eV": 0.0, "states_at_fermi_level_per_eV_per_atom": 0.28, "unenhanced_sommerfeld_coefficient_mJ_per_K2_per_mol_of_atoms": 0.66, "density_g_per_cm3": 8.64, "volume_Å3_per_atom": 15.31, "magnetic_order": "none", "formation_energy_with_spin_orbit_eV_per_atom": -0.598, "band_gap_with_spin_orbit_eV": 0.0, "states_at_fermi_level_with_spin_orbit_per_eV_per_atom": 0.3, "dimensions_of_bonding": 3, "is_polar": false, "nearest_neighbours_Å": {"Mg–Ir": 2.67, "Mg–Pd": 2.71}, "neighbours": {"Mg1": "8 Pd at 2.71 Å and 6 Mg (4 at 3.15 and 2 at 3.16 Å)", "Mg2": "4 Ir at 2.67 Å, 4 Pd at 2.75 Å and 6 Mg (1 at 2.95, 4 at 3.15 and 1 at 3.16 Å)", "Ir": "8 Mg at 2.67 Å and 2 Pd at 3.09 Å", "Pd": "8 Mg (4 at 2.71 and 4 at 2.75 Å), 1 Ir at 3.09 Å and 5 Pd (1 at 3.09 and 4 at 3.15 Å)"}, "shortest_distances_of_other_pairs_Å": {"Ir–Ir": 3.15}, "lowest_mixture_of_other_formulas": [{"formula": "Mg4IrPd3", "space_group": "P4/mmm", "share_of_atoms": 0.889, "formation_energy_eV_per_atom": -0.645, "structure_is_by_analogy": true}, {"formula": "MgIr", "space_group": "Cmce", "share_of_atoms": 0.111, "formation_energy_eV_per_atom": -0.401, "structure_is_from": "the Materials Project"}], "energy_above_that_mixture_meV_per_atom": 9}, "notes_on_the_results": {"notes": ["DFT reaches this structure both by itself and after a learned potential has taken the relaxation's first steps. No distortion of lower symmetry was looked for, except any that an order of spins or orbitals brings, so the crystal may be unstable against one.", "Another structure of this formula, one from Alexandria in space group Cmmm, lies 7 meV per atom below the crystal. That structure has a formation energy of −0.616 eV per atom and 15.3 Å³ per atom, and is listed with 12 atoms in its primitive cell. On its own mesh of k-points, that structure's gap is zero in r²SCAN.", "No lower state came from starting with parallel or opposed spins."]}, "run_times": {"relaxation_and_ground_state": ["The learned potential PET-MAD, first guess at the structure, which DFT may not use (6 atoms): 11 s on 4 vCPUs (Intel Xeon).", "Our DFT code, r²SCAN single point, 13 runs: from 7 s (6 atoms, 100 k-points, spin-polarised) to 34 s (12 atoms, 200 k-points, spin-polarised, light settings) on 4 vCPUs (Intel Xeon), summing to 3.2 min.", "Our DFT code, r²SCAN relaxation, 3 runs (6 atoms): from 9 s (144 k-points, 4 steps) to 12 s (392 k-points, 4 steps) on 4 vCPUs (Intel Xeon), summing to 32 s.", "Our DFT code, r²SCAN single point with band energies (6 atoms, 486 k-points, bands at 234 k-points): 22 s on 4 vCPUs (Intel Xeon).", "Our DFT code, r²SCAN single point with density of states (6 atoms, 200 k-points, 1,600-point k-mesh for the density of states): 13 s on 4 vCPUs (Intel Xeon).", "Our DFT code, r²SCAN+SOC single point with density of states (6 atoms, 200 k-points, 1,600-point k-mesh for the density of states): 16 s on 16 vCPUs (Intel Xeon).", "Together these used 22 vCPU-minutes."]}}